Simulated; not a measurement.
{"formula": "Ca2FeRuB2", "space_group": "P-4m2", "property": "one free layer's structure and bands, and the energy to peel it off the crystal", "method": {"name": "r²SCAN+rVV10", "program": "dft", "known_error": "Layers with moments or a Hubbard U are all but untested against measurement, and in our tests of r²SCAN+rVV10 on others its exfoliation energies lay within the wide scatter of measurements for three crystals and 35% under the one measurement for a fourth, and of gapless layers only graphene has been compared, whose work function it put 0.3 eV too low."}, "notes": ["Energies are for each Å² that the layer has in the crystal.", "The layer's values leave out spin–orbit coupling.", "The free layer keeps the order of spins that it has within the crystal, and no other was tried.", "r²SCAN can give a metal moments that the real one lacks, so the layer's may be false, and so may the bands that it has with them.", "The layer was relaxed with about 14 Å of vacuum between its images, keeping its symmetry, and wasn't tested for distortions or unstable vibrations. Its cell is converged to about 0.3% by its stress, with any steps made between relaxations in fixed cells.", "The space group and the ground state are the bulk crystal's, as are the sizes of the errors in the later notes, though their warnings about the method hold for the layer too.", "The remaining notes are on the crystal's structure and ground state.", "r²SCAN puts the magnetic metals Cr, Fe and Co too low in energy beside many of their compounds, so one that has been made can seem unstable, most of all where that element is among its competing phases.", "r²SCAN+rVV10 can give a metal moments that are too large, or that the real one lacks, and can choose the wrong order."], "caution": "Some of these results are doubtful; see the notes after them.", "structure": {"free_layer": {"layer_group_in_its_standard_setting": "p-4m2", "cell": {"a": 3.617, "b": 3.617, "gamma": 90.0}, "columns": ["element", "x", "y", "height_Å", "moment_within_its_sphere_μB"], "atoms": [["Ca", 0.5, 0.0, -2.479, -0.04], ["Ca", 0.0, 0.5, 2.479, -0.04], ["Fe", 0.0, 0.0, 0.0, 2.25], ["Ru", 0.5, 0.5, 0.0, 0.26], ["B", 0.0, 0.5, -1.119, -0.08], ["B", 0.5, 0.0, 1.119, -0.08]], "relaxed_in": "r²SCAN+rVV10"}, "bulk_crystal": {"cell": {"a": 3.715, "c": 8.16}, "sites": [["Ca", "2g", 0, 0.5, 0.3001], ["Fe", "1a", 0, 0, 0], ["Ru", "1b", 0.5, 0.5, 0], ["B", "2g", 0, 0.5, 0.8871]], "relaxed_in": "r²SCAN+rVV10", "starting_structure": "a calculated one, made by putting other elements into a structure from the Materials Project or the Crystallography Open Database and relaxing it with the learned potential PET-OMat"}}, "values": {"exfoliation_energy_meV_per_Å2": 75.4, "exfoliation_energy_meV_per_atom": 174, "layer_band_gap_eV": 0.0, "layer_states_at_fermi_level_per_eV_per_atom": 0.3, "layer_work_function_eV": 3.38, "layer_magnetic_order": "ferromagnetic", "layer_net_moment_μB_per_formula_unit": 2.02, "layer_thickness_between_outermost_nuclei_Å": 4.96, "layer_strain_when_freed_percent": -2.7, "layer_spacing_in_the_crystal_Å": 8.16, "shortest_contact_between_layers_Å": 4.19}, "ground_state": {"method": "r²SCAN+rVV10", "program": "dft", "energy_above_hull_meV_per_atom": 55, "magnetic_order": "ferromagnetic"}, "notes_on_the_results": {"notes": ["Those differ slightly, which adds to the error of any difference between the runs, and can by itself fail a check.", "The shortest contact between the crystal's layers is Ca–Ca, which may be partly a chemical bond, unlike those in the van der Waals crystals of our tests."]}, "run_times": {"this_property": ["r²SCAN+rVV10 single point, 2 runs (6 atoms, 1,800 k-points, spin-polarised): 34 to 84 s each on 16 vCPUs (Intel Xeon).", "r²SCAN+rVV10 single point, 2 runs (6 atoms, 225 k-points, spin-polarised, cell with vacuum): 75 s to 1.7 min each on 4 vCPUs (Intel Xeon).", "r²SCAN+rVV10 relaxation in a fixed cell, 5 runs (6 atoms, 225 k-points, spin-polarised, cell with vacuum, 5 steps): 76 s to 2.1 min each on 16 vCPUs, summing to 7.8 min.", "r²SCAN+rVV10 single point with band energies (6 atoms, 225 k-points, bands at 124 k-points, spin-polarised, cell with vacuum): 49 s on 16 vCPUs (Intel Xeon).", "Together these used 3.0 vCPU-hours."]}}